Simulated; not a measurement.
{"formula": "C14H9IN4O2", "space_group": "P2_1", "property": "Bader charges", "method": {"name": "r²SCAN+rVV10, with Bader's analysis of the density", "program": "our DFT code", "known_error": "In our tests on over 100 crystals, our DFT code's and VASP's mean charges of an element differed by 0.01 e in the median, and by about 0.3 e at most, in perchlorates, where our DFT code's match a calculation with all the electrons."}, "notes": ["Sites are numbered by element in the order of the structure's list, and are given only where an element's atoms differ by 0.05 e or more.", "A Bader charge is not an oxidation state: in a salt it's usually smaller, and in an alloy it also counts how the atoms share the space.", "Our own script averages the atoms' charges, and gives any maximum of the density on a bond between two like atoms of a non-metal or metalloid to those atoms.", "The values leave out spin–orbit coupling."], "caution": "The crystal's structure or ground state is in some doubt; see the notes after the results.", "values": {"mean_charges_e": {"C": 0.09, "H": 0.09, "O": -0.48, "N": -0.31, "I": 0.13}, "charges_of_unlike_sites_e": {"C1": -0.05, "C2": 0.03, "C3": -0.03, "C4": 0.02, "C5": 0.01, "C6": 0.38, "C7": -0.02, "C8": 0.41, "C9": 0.03, "C10": 0.0, "C11": 0.47, "C12": 0.24, "C13": 0.01, "C14": -0.26, "H1": 0.07, "H2": 0.07, "H3": 0.2, "H4": 0.06, "H5": 0.09, "H6": 0.07, "H7": 0.08, "H8": 0.12, "H9": 0.08, "N1": -0.92, "N2": 0.38, "N3": -0.09, "N4": -0.62}, "mean_basin_volumes_Å3": {"C": 10.6, "H": 6.4, "O": 16.6, "N": 11.0, "I": 43.2}}, "structure": {"cell": {"a": 5.457, "b": 10.958, "c": 11.005, "beta": 95.35}, "sites": [["C", "2a", -0.0034, 0, 0.0172], ["C", "2a", 0.0283, 0.6758, 0.4817], ["C", "2a", 0.0542, 0.4499, 0.0982], ["C", "2a", 0.0387, 0.304, 0.696], ["C", "2a", 0.0905, 0.7112, 0.3676], ["C", "2a", 0.0801, 0.1628, 0.2498], ["C", "2a", 0.0965, 0.9776, 0.8106], ["C", "2a", 0.1562, 0.2368, 0.4643], ["C", "2a", 0.1935, 0.0809, 0.0438], ["C", "2a", 0.2271, 0.3642, 0.6447], ["C", "2a", 0.2434, 0.1265, 0.1684], ["C", "2a", 0.2804, 0.3324, 0.5278], ["C", "2a", 0.2866, 0.061, 0.8331], ["C", "2a", 0.3308, 0.1144, 0.9475], ["H", "2a", -0.0082, 0.329, 0.7861], ["H", "2a", 0.0636, 0.9373, 0.7206], ["H", "2a", 0.1183, 0.6701, 0.7585], ["H", "2a", 0.12, 0.4779, 0.9112], ["H", "2a", 0.119, 0.5998, 0.5298], ["H", "2a", 0.2099, 0.3891, 0.1161], ["H", "2a", 0.236, 0.6636, 0.3265], ["H", "2a", 0.3293, 0.4377, 0.6919], ["H", "2a", 0.3972, 0.0856, 0.7603], ["O", "2a", 0.3665, 0.9483, 0.4654], ["O", "2a", 0.4058, 0.4362, 0.3627], ["N", "2a", 0.225, 0.1956, 0.351], ["N", "2a", 0.4552, 0.4098, 0.4705], ["N", "2a", 0.4655, 0.1785, 0.3351], ["N", "2a", 0.4758, 0.137, 0.2255], ["I", "2a", 0.4125, 0.7584, 0.0374]], "relaxed_in": "r²SCAN+rVV10", "starting_structure": "a measured one from the Crystallography Open Database"}, "ground_state": {"method": "r²SCAN+rVV10", "program": "our DFT code", "energy_above_hull_meV_per_atom": 423, "magnetic_order": "none"}, "notes_on_the_results": {"notes": ["The remaining notes are on the crystal's structure and ground state.", "Its volume ends 6% smaller than in the measured structure from which it began. The calculation leaves out thermal and zero-point expansion.", "In our tests on crystals of molecules, so narrow a gap in r²SCAN+rVV10 was typically 25 to 40% narrower than HSE06's, which may itself be too narrow."]}, "run_times": {"this_property": ["Our DFT code, r²SCAN+rVV10 single point with Bader charges (60 atoms, 72 k-points): 39 s on 16 vCPUs (AMD EPYC)."]}}